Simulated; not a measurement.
{"formula": "YbIrSb", "space_group": "Pnma", "property": "electric field gradients and quadrupole couplings", "method": {"name": "r²SCAN", "program": "dft", "known_error": "These runs use the DFT code's usual PAW data, as the ground state did."}, "notes": ["The gradients are for atoms at rest. Vzz is the tensor's principal value of largest size. A coupling is the size of eQVzz/h, for the isotope's tabulated quadrupole moment Q (Stone, IAEA, INDC(NDS)-0833, 2021).", "Spin–orbit coupling is left out, which can move the gradients at and beside Yb, Ir and Sb. In our tests it moved some heavy elements' by next to nothing, and Bi's in Bi₂Se₃ by over half.", "The gradients are those of the magnetic state, whose order, uneven filling of the orbitals or slight distortion can give a site a gradient or an asymmetry that the structure's symmetry forbids. Where it makes a site's atoms differ, the largest is given. An NQR line leaves out the hyperfine field of that order, which would split it.", "The remaining notes are on the crystal's structure and ground state.", "r²SCAN binds trivalent Yb too weakly, by about 0.6 eV for each Yb atom beyond its usual error, and divalent YbCl₂ by 0.4, in our tests against measurement. It also puts Yb's filled 4f levels too high, which narrows the gap of a compound of divalent Yb or closes it."], "caution": "Some of these results are doubtful; see the notes after them.", "values": {"sites": {"Yb": {"Vzz_1e21_V_per_m2": null}, "Ir": {"Vzz_1e21_V_per_m2": 17.3, "asymmetry": 0.13, "Vzz_axis": "along a (towards a neighbouring Sb)", "isotope": "191Ir", "quadrupole_coupling_size_MHz": 341, "highest_NQR_line_MHz": 171}, "Sb": {"Vzz_1e21_V_per_m2": 10.5, "asymmetry": 0.06, "isotope": "121Sb", "quadrupole_coupling_size_MHz": 138, "highest_NQR_line_MHz": 41.4}}}, "structure": {"cell": {"a": 7.158, "b": 4.539, "c": 7.771}, "sites": [["Yb", "4c", 0.0129, 0.25, 0.1956], ["Ir", "4c", 0.2965, 0.25, 0.9106], ["Sb", "4c", 0.1813, 0.25, 0.5866]], "relaxed_in": "r²SCAN", "starting_structure": "a calculated one from the Materials Project"}, "ground_state": {"method": "r²SCAN", "program": "dft", "energy_above_hull_meV_per_atom": 0, "magnetic_order": "ferromagnetic", "kind_of_order_is_decided_in_this_method": false}, "notes_on_the_results": {"notes": ["In 10²¹ V/m², Vzz comes out as +3.96 (asymmetry 0.90) at Yb. That isn't given as a value, since the f shell may be partly filled, and this calculation can't be relied on for which of its orbitals are filled.", "Among the atoms of Ir, Vzz lies along 2 different directions.", "By Löwdin's projections in the DFT code, Ir's d orbitals hold 8.24 electrons, and dxy + dx²−y² − (dxz + dyz)/2 − dz² is +0.01, with z along the axis of Vzz. These counts move charge from anions to cations, so they compare only between sites with like neighbours, and to about 0.03 electron. A positive imbalance makes Vzz more positive, but uneven p orbitals, which aren't counted, often outweigh it.", "The gradient at Ir is less sure than the known error says.", "At Sb, a coarser mesh of k-points may change the gradient by up to a quarter, or by 0.04 × 10²¹ V/m² where it is small.", "Where the asymmetry is near 1, Vzz's sign and axis say little.", "The remaining notes are on the crystal's structure and ground state.", "The magnetic order is undecided, since the lowest states are too close to rank with confidence. DFT often gives a metal weak moments that the real one lacks, so this one's may not be real.", "Spin–orbit coupling takes the ground state's largest spin moment from 0.28 to 0.19 μB."]}, "run_times": {"this_property": ["r²SCAN single point with electric field gradients (12 atoms, 720 k-points, spin-polarised): 89 s on 16 vCPUs (Intel Xeon).", "r²SCAN single point with electric field gradients on a coarser k-mesh as a check (12 atoms, 360 k-points, spin-polarised): 95 s on 16 vCPUs (Intel Xeon).", "r²SCAN single point (12 atoms, 360 k-points, spin-polarised): 2.3 min on 16 vCPUs (AMD EPYC).", "Together these used 85 vCPU-minutes."]}}